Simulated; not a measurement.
{"formula": "Ba2P2TeO9", "space_group": "P-1", "property": "refractive index and optical absorption", "method": {"name": "r²SCAN by independent particles, moved to HSE06's gap, without excitons, local fields, phonons or spin–orbit coupling", "program": "dft", "known_error": "In our tests on 54 crystals with direct gaps over 1.2 eV, it missed the refractive index measured below the gap by 3% on average, while Abbe numbers were about a quarter too high, and absorption near the edge was often only half the measured."}, "notes": ["If p, d or f levels of Te form a band edge, spin–orbit coupling mixes them, which can brighten a weak or forbidden transition, though not one that parity forbids, and can shrink the spread between polarisations.", "Coordinates of k are in the reciprocal axes of the conventional cell.", "The remaining notes are on the crystal's structure and ground state.", "The gap in r²SCAN is typically 20 to 30% too narrow, by our tests."], "values": {"refractive_index_at_long_wavelengths": 1.76, "electronic_permittivity": 3.11, "refractive_index_at_589_nm": 1.79, "refractive_index_at_589_nm_by_polarisation": {"at 24° from a": 1.73, "at 53° from b": 1.81, "at 35° from c": 1.82}, "birefringence_at_long_wavelengths": 0.078, "birefringence_at_589_nm": 0.088, "abbe_number": 46, "onset_of_direct_absorption_at_1_per_μm_eV": 5.31, "onset_above_band_gap_eV": 0.15, "onset_of_direct_absorption_at_10_per_μm_eV": 5.91, "direct_absorption_at_589_nm_per_μm": 0, "efficiency_of_an_ideal_solar_cell_0.5_μm_thick_by_direct_absorption_percent": 0.0}, "structure": {"cell": {"a": 6.955, "b": 7.407, "c": 8.934, "alpha": 76.84, "beta": 80.1, "gamma": 75.66}, "sites": [["Ba", "2i", 0.1027, 0.3834, 0.2434], ["Ba", "2i", 0.3673, 0.8052, 0.4173], ["P", "2i", 0.1381, 0.1213, 0.6463], ["P", "2i", 0.3775, 0.5193, 0.8172], ["Te", "2i", 0.3525, 0.8883, 0.9555], ["O", "2i", 0.0366, 0.7083, 0.3494], ["O", "2i", 0.0687, 0.9352, 0.6745], ["O", "2i", 0.199, 0.5261, 0.94], ["O", "2i", 0.2767, 0.1104, 0.7763], ["O", "2i", 0.2799, 0.149, 0.4942], ["O", "2i", 0.3302, 0.5211, 0.6568], ["O", "2i", 0.3792, 0.0726, 0.0998], ["O", "2i", 0.4476, 0.6544, 0.1439], ["O", "2i", 0.4688, 0.6999, 0.8051]], "relaxed_in": "r²SCAN", "starting_structure": "a calculated one from the Materials Project"}, "ground_state": {"method": "r²SCAN", "program": "dft", "energy_above_hull_meV_per_atom": 0, "magnetic_order": "none"}, "notes_on_the_results": {"notes": ["Every transition is moved up by 1.00 eV, which makes the least direct gap 5.18 eV, as in HSE06. The band gap in HSE06 is 5.16 eV, and without phonons nothing is absorbed between the two.", "The transition across r²SCAN's least direct gap, at the zone-boundary point k = (0.5, 0.5, 0.5), is weak: its Kane energy 2|p|²/m is 0.17 eV, as a mean over polarisations. The first transition at that point whose mean Kane energy is 1 eV or more lies 1.69 eV higher.", "Some polarisation reaches 1 per μm at 5.18 eV, and at 5.69 eV all of them do, a spread of 0.50 eV. The first polarisation lies at 24° from b and the last at 50° from a, 80° apart.", "Up to 12 eV, the mean ε₂, smoothed, has peaks of 2.7 at 7.4 eV and 3.2 at 11.1 eV.", "The onsets share the error of HSE06's gap. In our tests on crystals other than halides to which it gave 4 to 6 eV, HSE06 missed 14 measured band gaps by 0.4 eV on average, nearly always too narrow, and 28 edges of absorption by as much, either way."]}, "run_times": {"this_property": ["HSE06 single point with band energies (28 atoms, 18 k-points, bands at 3 k-points): 31 s on 16 vCPUs (AMD EPYC).", "r²SCAN single point with independent-particle optics, 2 runs (28 atoms, 48 k-points): 24 s (1 k-point for the optics, 71 empty bands) and 8.2 min (110 empty bands) on 16 vCPUs (AMD EPYC).", "Together these used 2.4 vCPU-hours."]}}